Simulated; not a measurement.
{"formula": "SbSI", "space_group": "Pnma", "property": "the elastic constants, and the bulk, shear and Young's moduli", "method": {"name": "small strains, starting from the crystal as relaxed in OFR2", "program": "VASP 6.6.1", "run_in": "OFR2", "as_run": ["VASP strained the relaxed crystal, in OFR2."], "by_quantity": ["bulk modulus: OFR2, Hill's mean"], "in_general": "The cell is strained slightly along each independent direction, its atoms are relaxed, and the elastic constants are read from the stresses, in the ground state's own method and magnetic order. The moduli are Hill's means for a dense polycrystal at 0 K. They say how a perfect crystal gives at first, and nothing of when it yields or breaks. Our DFT code, VASP or ABINIT gives the forces and stresses, and our own scripts fit the constants to them. Outside our DFT code they also relax the atoms, and they correct VASP's stress for its cutoff.", "caveats": ["The moduli of chains, molecules or separate atoms can depend strongly on how dispersion forces are treated. In our tests on seven such crystals, rVV10 multiplied r²SCAN's bulk modulus by 1.0 to 2.1, most in a noble gas and least in those with hydrogen bonds."]}, "notes": ["VASP strained the relaxed crystal, in OFR2.", "The moduli of chains, molecules or separate atoms can depend strongly on how dispersion forces are treated. In our tests on seven such crystals, rVV10 multiplied r²SCAN's bulk modulus by 1.0 to 2.1, most in a noble gas and least in those with hydrogen bonds."], "values": {"bulk_modulus_in_GPa": 17, "shear_modulus_in_GPa": 11, "Young's_modulus_in_GPa": 27}, "structure": {"cell": {"a": 8.619, "b": 4.056, "c": 10.246}, "sites": [["Sb", "4c", 0.115, 0.25, 0.1255], ["S", "4c", 0.3441, 0.25, 0.4567], ["I", "4c", 0.0148, 0.25, 0.6743]], "relaxed_in": "OFR2", "starting_structure": "a measured one from the Crystallography Open Database"}, "notes_on_the_results": {"notes": ["Elastic constants in GPa (atoms relaxed under strains of about 1%, x along a and y in the plane of a and b): C₁₁ = 25.4, C₁₂ = 8.9, C₁₃ = 7.0, C₂₂ = 61.9, C₂₃ = 13.4, C₃₃ = 24.5, C₄₄ = 18.8, C₅₅ = 5.5, C₆₆ = 8.3.", "A polycrystal, by Hill's mean: bulk modulus 17.2 GPa, shear modulus 10.7 GPa, Young's modulus 26.6 GPa, Poisson's ratio 0.24."]}, "run_times": {"this_calculation": ["The learned potential PET-OMat, finite-difference Hessian to precondition DFT's relaxation, 7 runs (12 atoms): 10 to 11 s each on 4 vCPUs (Intel Xeon), summing to 73 s.", "VASP, OFR2 relaxation in a fixed cell for the elastic constants, 7 runs (12 atoms, 60 k-points): from 5.2 min to 8.4 min (both of those: 4 steps) on 16 vCPUs, summing to 49 min.", "Together these used 13 vCPU-hours."]}}